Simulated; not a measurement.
{"formula": "Na2LiNi3O6", "space_group": "P-1", "property": "band gap", "method": {"name": "HSE06, without phonons or spin–orbit coupling", "program": "dft", "known_error": "In our tests on 44 magnetic insulators of 3d metals, HSE06 missed the measured gap, mostly an edge of absorption, by 0.7 eV on average, and was usually too wide."}, "notes": ["Whether the gap is direct is judged in the zone of the magnetic cell, which is twice as large as the crystal's primitive cell and folds its bands.", "The remaining notes are on the crystal's structure and ground state.", "r²SCAN+U can choose the wrong magnetic order, or give one to a crystal that really has none."], "structure": {"cell": {"a": 2.987, "b": 6.116, "c": 6.637, "alpha": 72.23, "beta": 77.99, "gamma": 86.25}, "sites": [["Na", "2i", 0.3336, 0.6688, 0.3314], ["Li", "1a", 0, 0, 0], ["Ni", "1c", 0, 0.5, 0], ["Ni", "2i", 0.3308, 0.1635, 0.3322], ["O", "2i", 0.1266, 0.6068, 0.6965], ["O", "2i", 0.2045, 0.0607, 0.6435], ["O", "2i", 0.4534, 0.2598, 0.0262]], "relaxed_in": "r²SCAN+U (U = 2.4 eV on Ni)", "starting_structure": "a calculated one from the Materials Project"}, "values": {"band_gap_eV": 2.2, "gap_type": "indirect", "least_direct_gap_eV": 2.28, "sizes_of_the_largest_moments_within_atomic_spheres_μB": {"Ni": 0.91, "O": 0.13}}, "ground_state": {"method": "r²SCAN+U", "program": "dft", "energy_above_hull_meV_per_atom": 20, "band_gap_eV": 0.67, "magnetic_order": "antiferromagnetic"}, "run_times": {"this_property": ["HSE06 single point with band energies (24 atoms, 36 k-points, bands at 9 k-points, spin-polarised): 81 s on 16 vCPUs (AMD EPYC)."]}}